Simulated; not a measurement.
{"formula": "PtAu6Zn", "space_group": "I4/mmm", "property": "Bader charges", "method": {"name": "r²SCAN, with Bader's analysis of the density", "program": "our DFT code", "known_error": "In our tests on over 100 crystals, our DFT code's and VASP's mean charges of an element differed by 0.01 e in the median, and by about 0.3 e at most, in perchlorates, where our DFT code's match a calculation with all the electrons."}, "notes": ["Sites are numbered by element in the order of the structure's list, and are given only where an element's atoms differ by 0.05 e or more.", "A Bader charge is not an oxidation state: in a salt it's usually smaller, and in an alloy it also counts how the atoms share the space.", "Our own script averages the atoms' charges, and gives any maximum of the density on a bond between two like atoms of a non-metal or metalloid to those atoms.", "Electrons between the atoms, as in an electride, count as an atom's unless the density has a maximum there.", "The values leave out spin–orbit coupling."], "values": {"mean_charges_e": {"Pt": -0.33, "Au": -0.08, "Zn": 0.79}, "charges_of_unlike_sites_e": {"Au1": -0.03, "Au2": -0.1}, "mean_basin_volumes_Å3": {"Pt": 18.0, "Au": 17.6, "Zn": 10.8}}, "structure": {"cell": {"a": 4.006, "c": 16.774}, "sites": [["Pt", "2a", 0, 0, 0], ["Au", "4e", 0, 0, 0.2447], ["Au", "8g", 0, 0.5, 0.119], ["Zn", "2b", 0, 0, 0.5]], "relaxed_in": "r²SCAN", "starting_structure": "a calculated one from the Alexandria database"}, "ground_state": {"method": "r²SCAN", "program": "our DFT code", "energy_above_hull_meV_per_atom": 66, "magnetic_order": "none"}, "run_times": {"this_property": ["Our DFT code, r²SCAN single point with Bader charges (8 atoms, 675 k-points): 24 s on 4 vCPUs (AMD EPYC)."]}}